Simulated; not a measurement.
{"material": "AlN with La on 8.33% of the cation sites, as a (0001) film at -1% biaxial strain", "series": ["AlN with 4 X on cation sites, in a cell of 48 formula units, as a film at -1% strain: the element X changes", "AlN with 4 La on cation sites, in a cell of 48 formula units, as a film: the strain changes", "Wurtzites with 4 La on cation sites, in a cell of 48 formula units, as a film at -1% strain: the host changes", "AlN with n La on cation sites, in a cell of 48 formula units, as a film at -1% strain: the number n changes"], "method": "Plane-wave PAW DFT in our DFT code, with static nuclei, in a neutral periodic cell of 48 formula units, Al44La4N48. Structures were searched with the learned potential PET-MAD, which also proposed the steps, and relaxed on r²SCAN+rVV10's forces at the k-point (¼, ¼, ¼). Values in r²SCAN, PBEsol and LDA are each relaxed again in that functional, on its own lattice, and HSE06's are single points on the r²SCAN+rVV10 structures. Energies, gaps and charges are taken on four k-points that include Γ, after a search for lower electronic states, which also tries spin in the main method, and in the others if the gap is narrow. A gap is between the last filled and the first empty level there, a defect's included. The smooth cutoff is centred at 570 eV, or 510 eV in HSE06. The film is a bulk cell with no surfaces, whose plane is held at this strain from the same composition's stress-free wurtzite phase (positive is tensile). Its height is free. The cations are in one fixed quasi-random arrangement. Coordinations are Hoppe's effective ones, with their weighted bond lengths. The layered structure is the wurtzite's own cell, relaxed with each column's mean buckling held at zero, so it needn't be a minimum. Two cells' levels are lined up by the mean electrostatic potential at their N atoms. There is no vibrational, surface or interface energy.", "known_errors": ["The checks against measurements give mean differences, for r²SCAN+rVV10 unless another method is named. Our marks were set beforehand. A value's is in brackets, and changes between compositions or stresses have to be within 50% of their size, with 80% going the right way.", "The lattice constant a, against AlScN and GaScN films: 0.8% off on 13 values (mark 1%); the changes are 31% off; 9 of 9 go the right way. This met our marks.", "The ratio c/a, against AlScN, AlBN, GaScN and ZnMgO films: 0.9% off on 20 values (mark 1.5%); the changes are 33% off; 12 of 12 go the right way. This met our marks.", "The HSE06 gap, against AlScN, AlBN, AlYN and ZnMgO films: 12% off on 13 values (mark 10%); the changes are 39% off; 7 of 8 go the right way. This missed our marks.", "The dopant's share past which rock salt is lower than wurtzite, against where it first appears in films: 33% off on 4 values (mark 25%). This missed our marks. It's 49% against 35 to 40% in AlScN, 37% against 58% in ZnMgO, and 19% against 30% in AlCrN.", "Other dopants weren't checked, nor the effects of vacancies or strain.", "VASP's r²SCAN+rVV10 differs by 1% on 7 energies (of 339 meV per formula unit on average).", "In undoped crystals, on 33 energies (of 350 meV per formula unit on average), the differences from the RPA are 3% for r²SCAN+rVV10, 5% for r²SCAN, 9% for PBEsol, 6% for LDA and 4% for HSE06.", "A doped cell's stress-free phases are searched twice, the second time harder. So a lower form may remain.", "Another quasi-random arrangement of the dopants changed 36 energies between phases by 5% on average, and 27 meV per formula unit at most."], "energy_over_the_wurtzite_phase_meV_per_formula_unit": {"layered hexagonal (held flat)": {"r²SCAN+rVV10": 504.3, "r²SCAN": 498.0, "PBEsol": 473.0, "LDA": 488.4, "HSE06": 498.9, "methods_agree_on_the_sign": "yes"}}, "lowest_of_these": {"r²SCAN+rVV10": "wurtzite", "r²SCAN": "wurtzite", "PBEsol": "wurtzite", "LDA": "wurtzite", "HSE06": "wurtzite"}, "changes": {"from": "AlN with La on 8.33% of the cation sites, as a (0001) film at 0% biaxial strain", "the layered hexagonal (held flat) phase's energy over the wurtzite phase's, in meV per formula unit": {"r²SCAN+rVV10": 58.4, "r²SCAN": 53.7, "PBEsol": 64.6, "LDA": 67.2, "HSE06": 59.3, "methods_agree_on_the_sign": "yes"}, "the wurtzite phase's gap, in eV": {"r²SCAN+rVV10": 0.02, "r²SCAN": 0.02, "PBEsol": 0.02, "LDA": 0.01, "HSE06": 0.03, "methods_agree_on_the_sign": "too close to tell"}, "the wurtzite phase's last filled and first empty levels, in eV": {"HSE06": [0.02, 0.05]}}, "phases": {"wurtzite": {"search": "PET-MAD relaxed 17 starts, of which 17 kept this phase, and r²SCAN+rVV10 refined 1.", "r²SCAN+rVV10": {"a_A": 3.148, "c_A": 5.107, "c_over_a": 1.622, "mean_u": 0.3799, "least_and_most_buckling_of_a_column_A": [0.38, 0.71], "volume_per_cation_site_A3": 21.91, "by_element": {"Al": {"coordination": 4.0, "bond_A": 1.895, "bader_charge_e": 2.49}, "La": {"coordination": 4.1, "bond_A": 2.301, "bader_charge_e": 1.8}, "N": {"coordination": 3.7, "bond_A": 1.899, "bader_charge_e": -2.44}}, "mean_stress_in_the_plane_GPa": -4.2}, "r²SCAN": {"a_A": 3.152, "c_A": 5.114}, "PBEsol": {"a_A": 3.155, "c_A": 5.112}, "LDA": {"a_A": 3.13, "c_A": 5.073}, "gap_eV": {"r²SCAN+rVV10": 3.42, "r²SCAN": 3.44, "PBEsol": 2.79, "LDA": 2.92, "HSE06": 4.26}}, "layered hexagonal (held flat)": {"r²SCAN+rVV10": {"a_A": 3.148, "c_A": 4.977, "c_over_a": 1.581, "mean_u": 0.5, "least_and_most_buckling_of_a_column_A": [0.0, 0.0], "volume_per_cation_site_A3": 21.35, "by_element": {"Al": {"coordination": 3.4, "bond_A": 1.821, "bader_charge_e": 2.5}, "La": {"coordination": 3.4, "bond_A": 2.242, "bader_charge_e": 1.78}, "N": {"coordination": 3.2, "bond_A": 1.82, "bader_charge_e": -2.44}}, "mean_stress_in_the_plane_GPa": -23.6}, "r²SCAN": {"a_A": 3.152, "c_A": 5.051}, "PBEsol": {"a_A": 3.155, "c_A": 4.841}, "LDA": {"a_A": 3.13, "c_A": 4.794}, "gap_eV": {"r²SCAN+rVV10": 3.14, "r²SCAN": 3.12, "PBEsol": 2.59, "LDA": 2.67, "HSE06": 3.82}, "last_filled_and_first_empty_levels'_shifts_from_the_wurtzite_phase_eV": {"HSE06": [0.38, -0.06]}}}, "r²SCAN+rVV10_structure_of_the_wurtzite_phase": {"cell_A": [[9.443, 0.0, 0.0], [0.0, 10.904, 0.0], [0.0, 0.0, 10.214]], "fractional_positions": {"Al": "0.9974 0.0036 0.0000; 0.1635 0.2514 0.9988; 0.0024 0.1679 0.2490; 0.1558 0.4158 0.2442; 0.9921 0.9982 0.4983; 0.1566 0.2532 0.4965; 0.9991 0.1669 0.7477; 0.1579 0.4188 0.7593; 0.9962 0.5016 0.0001; 0.1623 0.7502 0.0027; 0.0037 0.6688 0.2481; 0.1583 0.9170 0.2422; 0.9908 0.4977 0.5002; 0.1565 0.7557 0.4975; 0.0027 0.6645 0.7500; 0.1583 0.9147 0.7612; 0.3314 0.0009 0.9984; 0.5010 0.2450 0.0118; 0.3282 0.1750 0.2438; 0.5103 0.4061 0.2397; 0.5108 0.2433 0.4858; 0.3288 0.1580 0.7566; 0.3278 0.5049 0.0138; 0.4951 0.7534 0.9927; 0.3265 0.6827 0.2468; 0.5008 0.9226 0.2384; 0.5067 0.7554 0.5122; 0.3234 0.6750 0.7583; 0.5016 0.9163 0.7615; 0.6699 0.0017 0.9979; 0.8334 0.2496 0.9979; 0.6732 0.1617 0.2482; 0.8385 0.4089 0.2510; 0.6781 0.9930 0.4956; 0.8336 0.2472 0.4974; 0.6674 0.1538 0.7428; 0.8406 0.4144 0.7509; 0.6718 0.4978 0.0055; 0.8398 0.7546 0.9925; 0.8425 0.9223 0.2467; 0.6827 0.4953 0.5078; 0.8383 0.7501 0.5126; 0.6728 0.6696 0.7468; 0.8370 0.9174 0.7504", "La": "0.3374 0.0009 0.4981; 0.4989 0.4019 0.7600; 0.3330 0.4999 0.4854; 0.6651 0.6753 0.2571", "N": "0.0009 0.0082 0.1848; 0.1628 0.2528 0.1828; 0.9980 0.1619 0.4391; 0.1298 0.4057 0.4245; 0.0005 0.0019 0.6882; 0.1682 0.2513 0.6898; 0.9995 0.1680 0.9351; 0.1636 0.4178 0.9474; 0.9950 0.5035 0.1860; 0.1620 0.7513 0.1864; 0.9963 0.6623 0.4398; 0.1352 0.9093 0.4245; 0.9997 0.4985 0.6889; 0.1613 0.7555 0.6879; 0.0015 0.6650 0.9357; 0.1609 0.9163 0.9480; 0.3285 0.0061 0.1950; 0.5040 0.2388 0.1930; 0.3292 0.2038 0.4237; 0.5398 0.4036 0.4303; 0.3275 0.9915 0.7272; 0.4951 0.2064 0.6668; 0.3336 0.1714 0.9434; 0.4952 0.4166 0.9839; 0.3318 0.5048 0.2082; 0.4716 0.7678 0.1699; 0.3351 0.7078 0.4317; 0.5362 0.9014 0.4201; 0.3067 0.5148 0.7114; 0.4961 0.7516 0.7003; 0.3282 0.6690 0.9439; 0.5033 0.9212 0.9444; 0.6728 0.9992 0.1834; 0.8372 0.2456 0.1870; 0.6750 0.1564 0.4345; 0.8358 0.4116 0.4385; 0.6689 0.9894 0.6862; 0.8301 0.2477 0.6871; 0.6645 0.1689 0.9340; 0.8339 0.4145 0.9372; 0.6770 0.4772 0.1839; 0.8630 0.7669 0.1741; 0.6694 0.6639 0.4838; 0.8365 0.9098 0.4371; 0.6918 0.5070 0.6906; 0.8413 0.7536 0.6978; 0.6673 0.6668 0.9441; 0.8343 0.9213 0.9352"}}, "run_times": ["one phase's search with PET-MAD, and its r²SCAN+rVV10 relaxations in our DFT code (96 atoms): 164 s on 4 vCPUs (AMD EPYC).", "one phase's search with PET-MAD, and its r²SCAN+rVV10 relaxations in our DFT code (96 atoms): 126 s on 8 vCPUs (AMD EPYC).", "one phase's r²SCAN+rVV10 relaxations in our DFT code as a clamped film, with starts and steps from PET-MAD (96 atoms): 286 s on 8 vCPUs (Intel Xeon).", "one route's r²SCAN+rVV10 relaxations and elastic bands in our DFT code, with starts and steps from PET-MAD (96 atoms): 1,231 s on 8 vCPUs (Intel Xeon).", "r²SCAN+rVV10 single points in our DFT code, with a search for lower electronic states and Bader charges (96 atoms): 729 s on 8 vCPUs (Intel Xeon).", "the phases, bands and saddle relaxed again in r²SCAN, in our DFT code, with steps from PET-MAD (96 atoms): 1,270 s on 8 vCPUs (Intel Xeon).", "r²SCAN single points in our DFT code, with a search for lower electronic states (96 atoms): 117 s on 8 vCPUs (Intel Xeon).", "the phases, bands and saddle relaxed again in PBEsol, in our DFT code, with steps from PET-MAD (96 atoms): 1,182 s on 8 vCPUs (Intel Xeon).", "PBEsol single points in our DFT code, with a search for lower electronic states (96 atoms): 77 s on 8 vCPUs (Intel Xeon).", "the phases, bands and saddle relaxed again in LDA, in our DFT code, with steps from PET-MAD (96 atoms): 896 s on 8 vCPUs (Intel Xeon).", "LDA single points in our DFT code, with a search for lower electronic states (96 atoms): 48 s on 8 vCPUs (Intel Xeon).", "HSE06 single points in our DFT code, with a search for lower electronic states (96 atoms): 692 s on 16 vCPUs (Intel Xeon)."]}